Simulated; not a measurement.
{"formula": "C21H15BrO", "space_group": "P-1", "property": "Bader charges", "method": {"name": "r²SCAN+rVV10, with Bader's analysis of the density", "program": "our DFT code", "known_error": "In our tests on over 100 crystals, our DFT code's and VASP's mean charges of an element differed by 0.01 e in the median, and by about 0.3 e at most, in perchlorates, where our DFT code's match a calculation with all the electrons."}, "notes": ["Sites are numbered by element in the order of the structure's list, and are given only where an element's atoms differ by 0.05 e or more.", "A Bader charge is not an oxidation state: in a salt it's usually smaller, and in an alloy it also counts how the atoms share the space.", "Our own script averages the atoms' charges, and gives any maximum of the density on a bond between two like atoms of a non-metal or metalloid to those atoms.", "The remaining notes are on the crystal's structure and ground state.", "In a crystal of molecules, the gap in r²SCAN+rVV10 was typically 35 to 45% narrower than by G₀W₀ in our tests."], "values": {"mean_charges_e": {"C": 0.01, "H": 0.07, "O": -1.14, "Br": -0.1}, "charges_of_unlike_sites_e": {"C1": 0.01, "C2": 0.0, "C3": -0.11, "C4": -0.05, "C5": -0.05, "C6": -0.04, "C7": 0.01, "C8": 0.0, "C9": -0.03, "C10": 0.51, "C11": -0.05, "C12": -0.03, "C13": -0.05, "C14": -0.05, "C15": -0.06, "C16": -0.05, "C17": -0.05, "C18": -0.07, "C19": -0.05, "C20": -0.05, "C21": 0.5}, "mean_basin_volumes_Å3": {"C": 10.9, "H": 6.6, "O": 12.6, "Br": 35.4}}, "structure": {"cell": {"a": 8.778, "b": 9.193, "c": 10.295, "alpha": 72.41, "beta": 78.46, "gamma": 76.38}, "sites": [["C", "2i", 0.0092, 0.2126, 0.3374], ["C", "2i", 0.0319, 0.3026, 0.0886], ["C", "2i", 0.0546, 0.7024, 0.7819], ["C", "2i", 0.0429, 0.1816, 0.766], ["C", "2i", 0.1265, 0.2968, 0.686], ["C", "2i", 0.1254, 0.0348, 0.8245], ["C", "2i", 0.1625, 0.125, 0.3278], ["C", "2i", 0.1852, 0.2172, 0.078], ["C", "2i", 0.2404, 0.0341, 0.4461], ["C", "2i", 0.2483, 0.1271, 0.1967], ["C", "2i", 0.291, 0.2657, 0.6677], ["C", "2i", 0.29, 0.0028, 0.8038], ["C", "2i", 0.2977, 0.5336, 0.3316], ["C", "2i", 0.3185, 0.5287, 0.1955], ["C", "2i", 0.3352, 0.6563, 0.3645], ["C", "2i", 0.3775, 0.6474, 0.0919], ["C", "2i", 0.374, 0.1192, 0.7274], ["C", "2i", 0.3748, 0.9324, 0.4301], ["C", "2i", 0.3937, 0.7755, 0.2607], ["C", "2i", 0.4146, 0.7698, 0.1243], ["C", "2i", 0.4454, 0.9093, 0.2901], ["H", "2i", 0.0203, 0.6316, 1.0036], ["H", "2i", 0.0588, 0.7893, 0.562], ["H", "2i", 0.0853, 0.7941, 0.2165], ["H", "2i", 0.0633, 0.4123, 0.6407], ["H", "2i", 0.0612, 0.9448, 0.8873], ["H", "2i", 0.1879, 0.0498, 0.5469], ["H", "2i", 0.254, 0.2187, 0.9779], ["H", "2i", 0.2512, 0.4415, 0.4123], ["H", "2i", 0.2887, 0.4333, 0.1702], ["H", "2i", 0.3188, 0.6587, 0.4712], ["H", "2i", 0.3556, 0.3574, 0.6098], ["H", "2i", 0.3529, 0.8879, 0.8485], ["H", "2i", 0.3947, 0.6438, -0.0144], ["H", "2i", 0.4359, 0.8628, 0.5166], ["H", "2i", 0.4601, 0.862, 0.0433], ["O", "2i", 0.4004, 0.0499, 0.1834], ["Br", "2i", 0.2696, 0.5983, 0.7699]], "relaxed_in": "r²SCAN+rVV10", "starting_structure": "a measured one from the Crystallography Open Database"}, "ground_state": {"method": "r²SCAN+rVV10", "program": "our DFT code", "energy_above_hull_meV_per_atom": 208, "magnetic_order": "none"}, "notes_on_the_results": {"notes": ["The remaining notes are on the crystal's structure and ground state.", "Its volume ends 7% smaller than in the measured structure from which it began. The calculation leaves out thermal and zero-point expansion."]}, "run_times": {"this_property": ["Our DFT code, r²SCAN+rVV10 single point with Bader charges (76 atoms, 60 k-points): 54 s on 16 vCPUs (Intel Xeon)."]}}